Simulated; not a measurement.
{"formula": "Sc2CBi", "space_group": "R-3m", "property": "plasma frequency and Fermi velocity", "method": {"name": "r²SCAN", "program": "The DFT code and BoltzTraP2 26.3.1", "known_error": "In our tests on 28 metals, its plasma frequencies missed the measured ones by 13% in the median and were mostly too high, most of all in the magnets Fe and FeSn, at 1.7 and 2.6 times the measured."}, "notes": ["BoltzTraP2 interpolated the bands from 2317 irreducible k-points. The sums over the Fermi surface are at 300 K, without spin–orbit coupling. The plasma frequency is Drude's, unscreened. All electrons are taken to have one mean free path λ, which isn't calculated. Correlations that make electrons heavier are left out."], "caution": "The crystal's structure or ground state is in some doubt; see the notes after the results.", "values": {"plasma_frequency_eV": 4.25, "rms_fermi_velocity_1e5_m_per_s": 6.97, "resistivity_times_mean_free_path_1e-16_ohm_m2": 22.9, "lowest_plasma_frequency_eV": 1.25, "highest_plasma_frequency_eV": 5.13, "resistivity_times_mean_free_path_along_best_axis_1e-16_ohm_m2": 16.1, "resistivity_times_mean_free_path_along_worst_axis_1e-16_ohm_m2": 141}, "structure": {"cell": {"a": 3.452, "c": 21.949}, "sites": [["Sc", "6c", 0, 0, 0.2798], ["C", "3a", 0, 0, 0], ["Bi", "3b", 0, 0, 0.5]], "relaxed_in": "r²SCAN", "starting_structure": "a calculated one from the Alexandria database"}, "ground_state": {"method": "r²SCAN", "program": "dft", "energy_above_hull_meV_per_atom": 10, "magnetic_order": "none"}, "notes_on_the_results": {"notes": ["The plasma frequency is 5.13 eV in the ab plane and 1.25 along c, with a root mean square of 4.25. On their own k-mesh, these sums have 0.27 states per eV and atom at the Fermi level.", "The resistivity times λ is 16.1 × 10⁻¹⁶ Ω m² in the ab plane and 141 along c, with a harmonic mean of 22.9.", "The remaining notes are on the crystal's structure and ground state.", "The crystal lies 10 meV per atom above another structure of this formula, one from OQMD in space group P6_3/mmc."]}, "run_times": {"this_property": ["r²SCAN single point with band energies, 5 runs (4 atoms, 722 k-points): from 10 s (bands at 132 k-points) to 16 s (bands at 320 k-points) on 4 vCPUs (AMD EPYC), summing to 71 s.", "r²SCAN single point with band energies, 2 runs (4 atoms, 722 k-points): 7 s (bands at 968 k-points) and 13 s (bands at 2,317 k-points) on 16 vCPUs (AMD EPYC).", "BoltzTraP2, band interpolation and Boltzmann transport, 4 runs (4 atoms, 3 bands): from 8 s (132 irreducible k-points) to 29 s (2,317 irreducible k-points) on 4 vCPUs (Intel Xeon), summing to 55 s.", "Together these used 14 vCPU-minutes."]}}